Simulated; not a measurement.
{"formula": "NaMg4(AsO4)3", "space_group": "I-42d", "property": "effective masses", "method": {"name": "r²SCAN without spin–orbit coupling or phonons, as the bare bands' conductivity masses, averaged over each edge's carriers at 300 K", "program": "The DFT code and BoltzTraP2 26.3.1", "known_error": "We have no test on bands as narrow as its holes', whose masses depend strongly on the functional, and whose real carriers often hop as small polarons, while in our tests the electrons' masses of 12 semiconductors were 8% off HSE06's."}, "notes": ["A carrier's mass is the harmonic mean over directions.", "The distance to the next band is the least at one k-point, among the states within 0.1 eV of the edge.", "Values are capped at 50 mₑ. A heavier mass is only rough, and the interpolation's noise can make it far too light.", "Coordinates of k are in the reciprocal axes of the conventional cell.", "The remaining notes are on the crystal's structure and ground state.", "The gap in r²SCAN is typically 20 to 30% too narrow, by our tests."], "values": {"electron_mass_mₑ": 0.44, "electron_masses_by_direction_mₑ": {"in the ab plane": 0.42, "along c": 0.49}, "electron_density_of_states_mass_mₑ": 0.43, "effective_density_of_conduction_states_at_300_K_per_cm3": 7.2e+18, "conduction_bottom_at": "Γ", "distance_to_the_next_conduction_band_eV": 1.24, "hole_mass_mₑ": 11, "hole_masses_by_direction_mₑ": {"in the ab plane": 7.6, "along c": "over 50"}, "hole_density_of_states_mass_mₑ": 22, "effective_density_of_valence_states_at_300_K_per_cm3": 2.7e+21, "valence_top_at": "near k = (0.47, 0.43, 0.5)", "distance_to_the_next_valence_band_eV": 0.0}, "structure": {"cell": {"a": 6.81, "c": 19.163}, "sites": [["Na", "4a", 0, 0, 0], ["Mg", "8c", 0, 0, 0.2708], ["Mg", "8d", 0.2572, 0.25, 0.125], ["As", "4b", 0, 0, 0.5], ["As", "8d", 0.845, 0.25, 0.125], ["O", "16e", 0.0077, 0.2034, 0.1906], ["O", "16e", 0.0461, 0.224, 0.3491], ["O", "16e", 0.0579, 0.2068, 0.5441]], "relaxed_in": "r²SCAN", "starting_structure": "a measured one from the Crystallography Open Database"}, "ground_state": {"method": "r²SCAN", "program": "dft", "energy_above_hull_meV_per_atom": 0, "magnetic_order": "none"}, "notes_on_the_results": {"notes": ["Holes, whose edge lies at a point near k = (0.47, 0.43, 0.5): 7.60 mₑ in the ab plane and 120 along c, with a harmonic mean of 11.1. Their density-of-states mass, with all bands and valleys, is 22.4 mₑ. At the edge's own wavevector, the next band lies 0.01 eV lower. Among the states within 0.1 eV of the edge, that vertical distance falls to zero."]}, "run_times": {"this_property": ["r²SCAN single point with band energies, 5 runs (40 atoms, 32 k-points): from 16 s (bands at 20 k-points) to 3.1 min (bands at 320 k-points) on 16 vCPUs (AMD EPYC), summing to 8.1 min.", "r²SCAN single point with band energies, 2 runs (40 atoms, 32 k-points): 24 s (bands at 1 k-point) and 26 s (bands at 3 k-points) on 4 vCPUs (AMD EPYC).", "BoltzTraP2, band interpolation and Boltzmann transport (40 atoms, 13 bands, 258 irreducible k-points): 10 s on 4 vCPUs (Intel Xeon).", "Together these used 2.2 vCPU-hours."]}}